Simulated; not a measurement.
{"formula": "MnF2", "space_group": "P4_2/mnm", "property": "relaxed structure and ground state", "method": {"name": "revPBE+D3", "program": "dft", "in_general": "The crystal is relaxed with density functional theory in a plane-wave PAW code, using revPBE+D3, with spin. That is revPBE, a GGA functional, with the D3(BJ) correction for dispersion forces. DFT starts from a learned potential's guess (PET-MAD or PET-OMat) where that lies near the starting structure, and from the starting structure too where the guess goes far. A few collinear magnetic orders are tried wherever a moment survives, and the relaxation keeps the starting symmetry unless such an order lowers it. All this is at 0 K, for perfectly ordered crystals, without zero-point energy, spin–orbit coupling or a Hubbard U."}, "caution": "Some of these results are doubtful; see the notes after them.", "values": {"volume_Å3_per_atom": 13.41, "density_g_per_cm3": 3.84, "formation_energy_eV_per_atom": -2.369, "band_gap_eV": 2.48, "least_direct_gap_eV": 2.56, "magnetic_order": "antiferromagnetic", "net_spin_moment_μB_per_formula_unit": 0.0, "largest_atomic_spin_moment_μB": 4.17}, "structure": {"cell": {"a": 4.91, "c": 3.337}, "sites": [["Mn", "2a", 0, 0, 0], ["F", "4f", 0.3031, 0.3031, 0]], "relaxed_in": "revPBE+D3", "starting_structure": "a measured one from the Crystallography Open Database", "before_relaxation": {"space_group": "P4_2/mnm", "cell": {"a": 4.874, "c": 3.311}, "sites": [["Mn", "2a", 0, 0, 0], ["F", "4f", 0.3053, 0.3053, 0]]}}, "measured": ["Measured at an unlisted temperature: a = 4.874 Å and c = 3.311 Å (Baur and Khan, Acta Crystallographica B, 1971; COD 9007535). The relaxed volume is 2.3% larger. In the measured cell, the relaxed fractional coordinates put every atom within 0.02 Å of its measured place."], "notes_on_the_results": {"notes": ["Relaxed MnF₂: space group P4_2/mnm, 6 atoms in the primitive cell, 13.41 Å³ per atom, 3.84 g/cm³", "Neighbours: Mn has 6 F (2 at 2.10 and 4 at 2.16 Å) [MnF₆ octahedron, angles 79 to 101°]. F has 3 Mn (1 at 2.10 and 2 at 2.16 Å). The shortest Mn–Mn distance is 3.34 Å.", "Formation energy: −2.369 eV per atom, from antiferromagnetic γ-Mn (space group I4/mmm, not its usual form) and F₂ molecules.", "D3's coefficients for Mn aren't steady in this crystal. As its lengths go from 85% to 102%, their change moves D3's energy by 180 meV per atom, by the program s-dftd3. In our tests of HSE06+D3, crystals in which it moved by over 8 meV per atom typically came out 2% larger in volume than in r²SCAN+rVV10, and others 3% smaller. So this cell and its energy may be false.", "Magnetism: antiferromagnetic, with no net moment. Spins are parallel out to 3.34 Å, and opposed in all of the Mn–Mn pairs at 3.85 Å and in none at 4.91 Å. The spins form alternating (100) layers, 2.5 Å apart. The moments within atomic spheres, whose radii are about 0.4 of each atom's shortest bond and so grow with it, are Mn ±4.17 μB.", "This is the lowest state found from nine collinear starts. On the structure relaxed from parallel spins, rougher runs with fewer k-points give the states these energies in meV per Mn, by the share of Mn–Mn pairs that are opposed: this order (none at 3.36 Å, all at 3.86 Å and none at 4.92 Å), −47; half at 3.36 Å, 3/4 at 3.86 Å and none at 4.92 Å, −38; all at 3.36 Å, half at 3.86 Å and none at 4.92 Å, −29; all at 3.36 Å, half at 3.86 Å and half at 4.92 Å, −29; parallel, 0. With each relaxed and with the full k-points, this state lies 49 meV per Mn below parallel spins. The list leaves out further states, from −29 up.", "Band gap (revPBE+D3): 2.48 eV, indirect, from a point near k = (0.3, 0.3, 0.5) to Γ. The least direct gap is 2.56 eV, at Γ. Here k is in the reciprocal axes of the conventional cell."], "on_the_method": {"caveats": ["D3's coefficients for Mn aren't steady in this crystal. As its lengths go from 85% to 102%, their change moves D3's energy by 180 meV per atom, by the program s-dftd3. In our tests of HSE06+D3, crystals in which it moved by over 8 meV per atom typically came out 2% larger in volume than in r²SCAN+rVV10, and others 3% smaller. So this cell and its energy may be false.", "D3's coefficients change steeply with this crystal's size, which may have given it a false cell, energy, modulus or magnetic order."]}}, "run_times": {"this_calculation": ["revPBE+D3 single point, 13 runs (spin-polarised): from 2 s (6 atoms, 72 k-points, light settings) to 14 s (6 atoms, 448 k-points) on 4 vCPUs (Intel Xeon), summing to 69 s.", "revPBE+D3 relaxation, 2 runs (6 atoms, 175 k-points, spin-polarised): 15 s (6 steps) and 16 s (5 steps) on 4 vCPUs (Intel Xeon).", "revPBE+D3 single point with band energies, 2 runs (6 atoms, 448 k-points, spin-polarised): 11 s (bands at 33 k-points) and 18 s (bands at 127 k-points) on 4 vCPUs (Intel Xeon).", "s-dftd3, D3 dispersion energies at several volumes (6 atoms): 1 s on 4 vCPUs (Intel Xeon).", "Together these used 8.7 vCPU-minutes."]}}